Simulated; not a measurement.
{"property": "capture of carriers at a defect's level", "host": "β-Ga₂O₃", "formula": "Ga2O3", "space_group": "C2/m", "defect": "Li on a site of Ga", "symbol": "Li_Ga", "level": "(-1/-2)", "lies_on": "site 1 of Ga's 2 kinds (4 O at a mean 1.84 Å in the crystal)", "method": "Every value is calculated by DFT, and not measured, in our plane-wave PAW DFT code. Each is under its method's name: the screened hybrid HSE06; DD-r²SCAN, which is r²SCAN with a share of 1/ε∞ = 0.265 of unscreened exact exchange; the middle-range hybrid HISS; or plain r²SCAN, whose gap is too narrow. The cell has 170 sites, on r²SCAN's lattice, with one mean-value k-point and smooth cutoffs centred on 510 eV (HSE06 and HISS) and 540 eV (DD-r²SCAN and r²SCAN). Each charge's start came from a search of many sites, shapes and spins in r²SCAN and HSE06, on an earlier build. HSE06 relaxed those starts. To find two states that a downhill path joins, one charge's structure is then given the other charge and relaxed. Each method relaxed both states at those spins, and followed each along the line through the minima, with closed shells kept unpolarised. Lower electronic states were searched for at both minima's structures, and not at the other points. The points take a looser SCF tolerance than the default, which moved a test's energy by under 0.2 meV. Where the carrier leaves its orbital on the defect, the difference of the two curves is extended as a straight line. Levels have Kumagai and Oba's correction (Phys. Rev. B 89, 195205), and count from that method's own band edges. The ions beyond the cell are added, as a second vibration that a point charge displaces, to the relaxation energies, Huang–Rhys factors, light, barriers and cross-sections. Cross-sections follow Alkauskas, Yan and Van de Walle (Phys. Rev. B 90, 075202), on each method's anharmonic curves. All take HSE06's electron–phonon coupling with the bands within 26 meV of the edge, uncorrected for the cell's charge, and a point charge's Sommerfeld factor at HSE06's harmonic mean mass. That analysis is by our own code. There is no spin–orbit coupling, dispersion term, vibrational entropy or narrowing of the gap by vibrations.", "lab_check": {"result": "This kind missed most of the marks that were set before it was compared with measurements. Only its levels passed. The figures are HSE06's, mostly for Si, Ge and GaN, and no gate oxide or silicon nitride was checked.", "levels": "Passed in HSE06 and DD-r²SCAN, and missed in the other two. 55 of 57 were found, and missed by 0.13 eV on average (10% of the gap), and by up to 0.67. DD-r²SCAN's missed by 0.13, HISS's by 0.18 and r²SCAN's by 0.28. Differences within a host missed by 0.14 eV, which is 90% of their mean size, though those over 0.2 eV had the right sign in 93% of pairs. The only three in oxides (Ga₂O₃ and ZnO) were all about 0.4 eV too shallow (34 to 71% of their depth). HSE06's gaps of GaN and AlN are 8% too narrow, and the other hybrids' 5 to 16% too wide. Oxides' gaps may be further off.", "relaxation_energies": "Missed. 20 were too large by 0.17 eV on average (53% of the measured mean), as an offset and not a factor, and the other hybrids' were larger still. In GaN about 0.07 eV of that comes from how the measured ones are defined. Changes within a host were good to 28%, and those over 0.1 eV had the right sign in 96% of pairs. Ten phonon energies were 37% too low, largely as they leave out the ions beyond the cell.", "light": "Missed. All 16 energies were too low, by 0.45 eV on average (17%; DD-r²SCAN's missed by 12% and HISS's by 11%) and by up to 1.3 in ZnO, though changes over 0.2 eV within a host all had the right sign. Ten widths in GaN were within 11% on average, but their order was unreliable.", "cross_sections": "Missed badly. 30 of 44 got a value. The 16 that release under three times their relaxation energy were off by a median factor of 10, and by up to 10⁵. The other 14 were off by a median factor of about 6,000, and by up to 10¹⁰ or more, nearly all too low, as were all 7 at attractive centres.", "barriers": "Missed. The cross-sections' own had a value for only 11, which missed by 0.02 eV on average, or as much as their size. Of the 16 classical barriers on the curves, 8 were under 0.1 eV, and the rest were 0.12 to 2.3 eV. So a high barrier or a small cross-section here doesn't show that the real capture is slow."}, "known_error": "A random sample, of 69 levels of 25 defects, was repeated in HSE06 in a cell about twice as large, at one k-point. In gaps over 2 eV the levels moved by 0.3% of the gap on average, the relaxation energies by 1.5% of their mean and the barriers by 5% of theirs. In narrower gaps those were 1.3%, 7% and 27%, the last mostly in a few cases. Cross-sections typically moved under twofold, but at worst by over 10⁵ (in Ge). By the later, fuller set of those repeats, about one in nine distances between the minima, and one in seven Huang–Rhys factors, moved by 10% or more. Searching 26 crossings in all coordinates changed their barriers by about 20% of their mean, and lowered 5 by over 0.1 eV. In a small cell, VASP's HSE06 repeated 172 sums of the two relaxation energies to 0.3% of their mean in the wider gaps, and to 0.5% in the narrower. In one more it ended in another electronic state, and was 55% higher. A barrier that rests on an extended curve is rough. Searching 61 defects again, with three times the random moves, found a lower state at 7 of their 183 stable charges (4%).", "definitions": "Q is the mass-weighted distance along the straight line from the higher charge's minimum (x = 0) to the lower's (x = 1). A charge's relaxation energy is its energy at the other's structure above its own minimum. Its phonon energy is from the cell's curvature along Q about that minimum, and its Huang–Rhys factor counts the phonons in its relaxation. A barrier on the curves is the least classical energy at which the two states meet, with the carrier at its band's edge. Tunnelling or a crossing off the line can make a real activation energy far lower, and a repulsive centre's field adds to it. Marcus's is (released − λ)²/4λ, for the mean relaxation energy λ, where the two are within twofold. A capture is inverted if it releases more than the final charge's relaxation energy. Light's energies are vertical ones, between the level and that band's edge. They're given where they lie in the gap and both charges keep the carrier on the defect, and don't show that it glows. A width is at half height, for a Gaussian. It takes one vibration along the line for all those in the cell, and so is narrower than they would give wherever soft and stiff ones both take part. A cross-section is for direct capture by many phonons alone, into one final structure, and is the coefficient over √(3kT/m), with the density-of-states mass. It leaves out capture through excited or hydrogen-like states, other vibrations, Auger capture and light, so a real one can be far larger. The carrier is taken to be in its band, though many oxides trap holes by themselves. A host's atom between the sites, with an empty site beside it, has sometimes just swung aside by about 1 Å, with its bonds whole. A small v is a vacancy.", "notes_with_values_in_HSE06_unless_they_name_another_method": ["In this host HSE06 traps a hole with no defect, about 0.24 eV from its band's edge. So a defect binds one only by as much as its level is deeper than that.", "Some of these results are doubtful; see the notes after them."], "band_gap_eV": {"HSE06": 4.21, "DD-r²SCAN": 5.54, "HISS": 5.39, "r²SCAN": 3.02}, "level_above_valence_band_eV": {"HSE06": 1.79, "DD-r²SCAN": 2.62, "HISS": 2.46, "r²SCAN": 1.0}, "distance_between_the_minima_u½Å": {"HSE06": 2.41, "DD-r²SCAN": 2.49, "HISS": 2.57, "r²SCAN": 1.51}, "longest_move_of_an_atom_Å": {"HSE06": 0.21, "DD-r²SCAN": 0.21, "HISS": 0.22, "r²SCAN": 0.11}, "part_of_each_relaxation_energy_from_ions_beyond_the_cell_eV": 0.3, "states": [{"charge": -1, "net_spin_μB": 1, "structure_in_HSE06": "One Li lies on a 4-fold site of Ga, with 4 O at 1.83 to 2.04 Å.", "relaxation_energy_eV": {"HSE06": 1.04, "DD-r²SCAN": 1.37, "HISS": 1.47, "r²SCAN": 0.57}, "phonon_energy_meV": {"HSE06": 37, "DD-r²SCAN": 38, "HISS": 38, "r²SCAN": 33}, "Huang_Rhys_factor": {"HSE06": 24.0, "DD-r²SCAN": 32.0, "HISS": 35.0, "r²SCAN": 12.0}}, {"charge": -2, "net_spin_μB": 0, "structure_in_HSE06": "One Li lies on a 4-fold site of Ga, with 4 O at 1.87 to 1.98 Å.", "relaxation_energy_eV": {"HSE06": 1.38, "DD-r²SCAN": 1.47, "HISS": 1.54, "r²SCAN": 0.73}, "phonon_energy_meV": {"HSE06": 42, "DD-r²SCAN": 42, "HISS": 42, "r²SCAN": 40}, "Huang_Rhys_factor": {"HSE06": 30.0, "DD-r²SCAN": 32.0, "HISS": 33.0, "r²SCAN": 14.0}}], "electron_capture": {"reaction": "Li_Ga(-1) + e⁻ → Li_Ga(-2)", "centre": "repulsive", "energy_released_eV": {"HSE06": 2.42, "DD-r²SCAN": 2.92, "HISS": 2.93, "r²SCAN": 2.02}, "barrier_on_the_curves_eV": {"HSE06": 0.2, "DD-r²SCAN": 0.37, "HISS": 0.33, "r²SCAN": 0.41}, "Marcus's_barrier_eV": {"HSE06": 0.31, "DD-r²SCAN": 0.39, "HISS": 0.34, "r²SCAN": 0.72}, "emitted_light_eV": {"HSE06": 1.04, "DD-r²SCAN": 1.44, "HISS": 1.4, "r²SCAN": 1.29}, "its_width_at_0_K_eV": {"HSE06": 0.6, "DD-r²SCAN": 0.62, "HISS": 0.62, "r²SCAN": 0.5}, "absorbed_light_that_frees_the_carrier_eV": {"HSE06": 3.46, "DD-r²SCAN": 4.29, "HISS": 4.41, "r²SCAN": 2.58}, "doubts_on_the_cross_section": "With the coupling at Li_Ga(-1) instead, HSE06 gives 1e-20 cm².", "direct_multiphonon_cross_section_at_300_K_cm²": {"HSE06": 3.2e-22, "DD-r²SCAN": 6.5e-24, "HISS": 1.4e-23, "r²SCAN": 2e-24}, "its_range_among_the_hybrids_in_decades": 1.7, "in_HSE06": {"coupling_eV_per_u½Å": 0.0005, "coupling_taken_at": "Li_Ga(-2)", "Sommerfeld_factor_at_300_K": 0.029, "coefficient_at_300_K_cm³_per_s": 7.2e-15, "cross_section_cm²": {"150 K": 3.6e-23, "450 K": 1.4e-21}, "its_activation_energy_near_300_K_eV": 0.09}}, "hole_capture": {"reaction": "Li_Ga(-2) + h⁺ → Li_Ga(-1)", "centre": "attractive", "energy_released_eV": {"HSE06": 1.79, "DD-r²SCAN": 2.62, "HISS": 2.46, "r²SCAN": 1.0}, "barrier_rests_on_an_extended_curve_in": "DD-r²SCAN, HISS and r²SCAN", "barrier_on_the_curves_eV": {"HSE06": "not found, as the level stops moving", "DD-r²SCAN": 0.43, "HISS": 0.2, "r²SCAN": 0.11}, "Marcus's_barrier_eV": {"HSE06": 0.07, "DD-r²SCAN": 0.25, "HISS": 0.15, "r²SCAN": 0.05}, "emitted_light_eV": {"HSE06": 0.75, "DD-r²SCAN": 1.25, "HISS": 0.98, "r²SCAN": 0.44}, "its_width_at_0_K_eV": {"HSE06": 0.41, "DD-r²SCAN": 0.53, "HISS": 0.6}, "absorbed_light_that_frees_the_carrier_eV": {"HSE06": 3.17, "DD-r²SCAN": 4.1, "HISS": 3.99, "r²SCAN": 1.74}, "doubts_on_the_cross_section": "An attractive centre often captures much faster through its hydrogen-like states.", "direct_multiphonon_cross_section_at_300_K_cm²": {"DD-r²SCAN": 1.3e-17, "HISS": 8.9e-16, "r²SCAN": 5.8e-15}, "its_range_among_the_hybrids_in_decades": 1.8, "in_HSE06": {"coupling_eV_per_u½Å": 0.0079, "coupling_taken_at": "Li_Ga(-1)", "Sommerfeld_factor_at_300_K": 56.0}}, "agreement_between_methods": {"the_level_lies": {"in the gap's lower half": "HSE06, DD-r²SCAN, HISS and r²SCAN"}, "the_lower_barrier_on_the_curves_is": {"the electron's": "DD-r²SCAN", "the hole's": "HISS and r²SCAN"}, "the_electron's_capture_is": {"inverted": "HSE06, DD-r²SCAN, HISS and r²SCAN"}, "the_hole's_capture_is": {"inverted": "HSE06, DD-r²SCAN, HISS and r²SCAN"}, "range_of_λ_among_the_hybrids_as_percent_of_its_mean": 22}, "atoms_in_HSE06": {"orbital_that_takes_the_carrier": "By Löwdin's projections at x = 0.5 and one k-point, which can make like atoms differ, it has 77% on O4 (mostly p), and 1% on the half of the atoms that is furthest from the defect.", "bonds_and_near_distances_that_change_most_Å_from_-1_to_-2": ["Ga1–O4 2.009 → 1.843", "O4–Ga2 2.009 → 1.843", "Ga2–O6 2.018 → 2.173", "Ga1–O5 2.020 → 2.172", "O4–Li1 2.037 → 1.905", "O3–Li1 1.877 → 1.982"], "columns": "atom | place at x = 0, in Å from the defect's middle | move to x = 1, in Å | moments at x = 0 and 1, in μB | Bader charges likewise", "nearest_atoms": ["Li1 | 0.00 0.00 0.00 | -0.01 0.00 -0.21 | 0.01 0.00 | 0.89 0.89", "O1 | 1.01 1.52 0.07 | 0.01 0.01 0.02 | 0.02 0.00 | -1.36 -1.36", "O2 | 1.01 -1.52 0.07 | 0.01 -0.01 0.03 | 0.02 0.00 | -1.36 -1.36", "O3 | -1.45 0.00 1.19 | 0.01 0.00 -0.02 | 0.00 0.00 | -1.37 -1.36", "O4 | -0.43 0.00 -1.99 | -0.10 0.00 -0.05 | 0.86 0.00 | -0.77 -1.37", "Ga1 | -0.12 -1.57 -3.20 | -0.05 0.10 0.12 | 0.01 0.00 | 2.04 2.02", "Ga2 | -0.12 1.58 -3.20 | -0.04 -0.10 0.12 | 0.01 0.00 | 2.04 2.02", "O5 | 0.01 -3.04 -4.58 | -0.01 -0.01 0.02 | 0.00 0.00 | -1.35 -1.35", "O6 | 0.01 3.04 -4.58 | 0.00 0.01 0.02 | 0.00 0.00 | -1.35 -1.35"]}, "curves_in_HSE06": {"columns": "x | Q in u½Å | the cell's energy in eV above its own minimum, of Li_Ga(-1) | of Li_Ga(-2). Brackets mark a point that the curve leaves out, as one charge's electrons are changing their state there or before it, and a dash one that wasn't obtained.", "points": ["-1.66 | -4.00 | 2.611 | 6.585", "-1.22 | -2.95 | 1.403 | 4.777", "-0.80 | -1.93 | 0.600 | 3.250", "-0.39 | -0.94 | 0.142 | 2.008", "0.00 | 0.00 | 0.000 | 1.082", "0.25 | 0.60 | 0.059 | 0.625", "0.50 | 1.21 | 0.230 | 0.285", "0.75 | 1.81 | 0.485 | 0.073", "1.00 | 2.41 | 0.739 | 0.000", "1.35 | 3.26 | 1.073 | 0.152", "1.69 | 4.07 | (1.616) | 0.616", "2.02 | 4.88 | – | 1.417", "2.36 | 5.69 | – | 2.619"]}, "repeats": {"HSE06_in_80_sites_at_one_k_point": {"level_above_valence_band_eV": 1.76, "distance_u½Å": 2.28, "relaxation_energies_eV": [1.02, 1.37], "barriers_eV": {"electron": 0.21, "hole": "not found, as the level stops moving"}, "sum_of_that_cell's_own_two_relaxation_energies_at_those_structures_eV": {"HSE06 in our DFT code": 1.631, "HSE06 in VASP 6.6.1, at 600 eV": 1.62, "the RPA on HSE06's orbitals, in our DFT code, for which one k-point is rough, above all in a narrow gap": 1.387}}, "HSE06_in_340_sites_at_one_k_point": {"level_above_valence_band_eV": 1.78, "distance_u½Å": 2.45, "relaxation_energies_eV": [1.02, 1.38], "barriers_eV": {"electron": 0.2, "hole": "not found, as the level stops moving"}, "cross_sections_at_300_K_cm²": {"electron": 3.5e-22}}}, "host_crystal": {"primitive_cell_Å": ["0.0000 3.0398 0.0000", "-1.3888 0.0000 5.6410", "6.1283 -1.5199 0.0022"], "supercell_matrix": [[-2, -2, -1], [-4, 1, 0], [1, -1, -2]], "nearest_image_Å": 12.6, "means_over_directions_in_r²SCAN": {"optical_permittivity": 3.78, "static_permittivity": 11.0, "mean_longitudinal_optical_phonon_meV": 80}, "masses_of_one_band_and_valley_in_HSE06": {"electron": {"density_of_states": 0.27, "harmonic_mean": 0.27}, "hole": {"density_of_states": 3.7, "harmonic_mean": 3.6}}}, "notes_on_the_results": {"notes_with_values_in_HSE06_unless_they_name_another_method": ["This Li_Ga(-2) lies 0.17 eV above the lowest that was found at that charge, which lies on site 2 of Ga's 2 kinds (6 O at a mean 2.00 Å in the crystal). The level between the two charges' lowest states, which needs a change of site, is at 1.61 eV from the valence band's edge.", "In HSE06 the level stops moving along the line before it reaches the valence band. An excited state, which an extended curve may follow, or other motions could still take it there, so this doesn't show that holes are captured slowly.", "In HSE06 the carrier moves to other atoms on the way to the valence band, and the curves follow it. Its first orbital might still reach the band."]}, "run_times": ["HSE06 relaxation and search for lower electronic states in our DFT code, 4 runs (170 atoms): 22 to 36 s each on one H200.", "HSE06 in our DFT code: both charges' relaxations, the points of both curves, and the searches for lower electronic states, 3 runs (80 to 340 atoms): 114 to 635 s each on one H200.", "HSE06 relaxation of the perfect supercell, and band edges in the primitive cell, in our DFT code, 3 runs (80 to 340 atoms): 13 to 27 s each on one H200.", "HSE06 electron–phonon couplings with the band edges in our DFT code, 2 runs (170 to 340 atoms): 164 to 813 s each on one H200.", "DD-r²SCAN in our DFT code: both charges' relaxations, the points of both curves, and the searches for lower electronic states (170 atoms): 271 s on one H200.", "DD-r²SCAN relaxation of the perfect supercell, and band edges in the primitive cell, in our DFT code (170 atoms): 17 s on one H200.", "HISS in our DFT code: both charges' relaxations, the points of both curves, and the searches for lower electronic states (170 atoms): 268 s on one H200.", "HISS relaxation of the perfect supercell, and band edges in the primitive cell, in our DFT code (170 atoms): 51 s on one H200.", "r²SCAN in our DFT code: both charges' relaxations, the points of both curves, and the searches for lower electronic states (170 atoms): 1,285 s on 32 vCPUs (Intel Xeon).", "r²SCAN relaxation of the perfect supercell, and band edges in the primitive cell, in our DFT code (170 atoms): 20 s on 32 vCPUs (AMD EPYC).", "HSE06 search for the two states' crossing in all coordinates, in our DFT code, 2 runs (170 atoms): 276 to 695 s each on one H200.", "two points in the RPA on HSE06's orbitals in our DFT code, in the small cell, 2 runs (80 atoms): 114 to 177 s each on one H200."]}